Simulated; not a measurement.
{"formula": "Mn2SnS6", "space_group": "C2/m", "property": "Mössbauer parameters", "of": {"nucleus": "119Sn"}, "method": {"name": "r²SCAN+rVV10", "program": "dft", "known_error": "In our tests its isomer shifts missed 27 measured ones by 0.12 mm/s on average, and its splittings were typically a quarter off, and too large for tin(II)."}, "notes": ["The parameters are for atoms at rest. Velocities are for the γ ray of 23.87 keV. The splitting has the sign of eQVzz, for the excited level's tabulated quadrupole moment Q of −132 mb (Stone, IAEA, INDC(NDS)-0833, 2021).", "The hyperfine field rests on the calculated magnetic order, leaves out its orbital and dipolar parts, and isn't given as a value. At Sb in Pd₂MnSb it was 15% too large (Phys. Rev. C 13, OSTI 7362589).", "The isomer shift is against CaSnO₃ or SnO₂, from the density at the nucleus by a straight line that is fitted to the measured shifts of 27 sites. How well it ranks similar crystals hasn't been tested.", "Spin–orbit coupling is left out, which can move the gradients at and beside Sn. In our tests it moved some heavy elements' by next to nothing, and Bi's in Bi₂Se₃ by over half.", "The gradients are those of the magnetic state, whose order, uneven filling of the orbitals or slight distortion can give a site a gradient or an asymmetry that the structure's symmetry forbids.", "The remaining notes are on the crystal's structure and ground state.", "Without a U, the gap in r²SCAN+rVV10 of a compound with moments on an open d shell can be several times too narrow.", "r²SCAN+rVV10 can choose the wrong magnetic order, or give one to a crystal that really has none."], "caution": "The crystal's structure or ground state is in some doubt; see the notes after the results.", "structure": {"cell": {"a": 13.09, "b": 3.481, "c": 8.176, "beta": 105.53}, "sites": [["Mn", "4i", 0.3286, 0, 0.6633], ["Sn", "2a", 0, 0, 0], ["S", "4i", 0.1499, 0, 0.5193], ["S", "4i", 0.1981, 0, 0.1547], ["S", "4i", 0.5156, 0, 0.784]], "relaxed_in": "r²SCAN+rVV10", "starting_structure": "a calculated one from the Alexandria database"}, "values": {"sites": {"Sn": {"isomer_shift_mm_per_s": 1.13, "quadrupole_splitting_mm_per_s": -0.29, "Vzz_1e21_V_per_m2": 3.43, "asymmetry": 0.25, "Vzz_axis": "at 85° to its shortest bond (to S)", "contact_hyperfine_field_T": null}}}, "ground_state": {"method": "r²SCAN+rVV10", "program": "dft", "energy_above_hull_meV_per_atom": 28, "magnetic_order": "antiferromagnetic"}, "notes_on_the_results": {"notes": ["At Sn the calculation gives a contact hyperfine field of zero.", "By Löwdin's projections, Sn's valence shell holds 1.16 s and 2.00 p electrons, of which the p orbital along the axis of Vzz holds 0.66 electrons, and the two across it 0.67 each on average. These counts move charge from anions to cations, so they compare only between sites with like neighbours, and to about 0.03 electron. In our tests an imbalance of under 0.2 electron followed the gradient poorly. In a few test crystals an s electron was worth about +3.6 mm/s of shift, and a p electron −0.4.", "The remaining notes are on the crystal's structure and ground state.", "The crystal's relaxation moved far from the starting structure."]}, "run_times": {"this_property": ["r²SCAN+rVV10 single point with electric field gradients (18 atoms, 144 k-points, spin-polarised): 49 s on 16 vCPUs (AMD EPYC).", "r²SCAN+rVV10 single point (18 atoms, 144 k-points, spin-polarised): 63 s on 16 vCPUs (AMD EPYC).", "Together these used 30 vCPU-minutes."]}}